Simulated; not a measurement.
{"series": "CH3CH(CH3)NCH2*, on the clean faces of conductors", "what_changes": "the face", "about": "These values are gathered from the members' own records, and the series may have further members that aren't given here. A pair of members is compared in the methods that have both. The methods disagree on it if two put it in opposite orders, each by more than any stated margin, and it's otherwise too close to tell if one is within that margin. Signs are counted likewise. A percentage is null where the mean size is within the margin. Agreement between methods doesn't show that they're right.", "quantities": [{"quantity": "the energy of CH3CH(CH3)NCH2(g) → CH3CH(CH3)NCH2*, in eV", "methods_and_checks": ["Plane-wave PAW DFT. rev-vdW-DF2 made the structures and vibrations, from starts that learned potentials proposed, and r²SCAN+rVV10, optB88-vdW and RPBE are single points on those structures. optB88-vdW is close kin to rev-vdW-DF2, so their agreement shows little, and RPBE has no dispersion, so it binds large fragments too weakly. A star marks what is adsorbed. Each fragment is alone in its cell on a clean face, where a film that grows is crowded and rough. Energies are electronic, with no zero-point energy unless they say so. Against 9 binding energies of H, O and small molecules on Ru, Rh and Ir, derived from measurements, the mean absolute error was 0.33 eV (29% of the mean size) in rev-vdW-DF2, 0.49 (43%) in r²SCAN+rVV10, 0.33 (29%) in optB88-vdW and 0.29 (25%) in RPBE. In rev-vdW-DF2, all of them were too strong. RPBE's error is mostly that of NH₃ and two alkanes, which it binds too weakly or not at all. In rev-vdW-DF2, 7 differences between them of over 0.2 eV (0.61 on average) were 25% off, and 100% had the right sign. So rev-vdW-DF2 missed our pass mark (0.2 eV and 25%, with differences under 50% off and 85% right in sign). Trends between faces are barely tested. No measured case had a halogen, a precursor or a large ligand, or was on Mo or a compound."], "members": [{"member": "CoAl(110)", "rev-vdW-DF2": -2.11, "r²SCAN+rVV10": -2.46, "optB88-vdW": -2.02, "RPBE": -0.81}, {"member": "CoSi₂(111)", "rev-vdW-DF2": -1.5, "r²SCAN+rVV10": -1.78, "optB88-vdW": -1.5, "RPBE": -0.28}, {"member": "Ni(111)", "rev-vdW-DF2": -1.48, "r²SCAN+rVV10": -1.68, "optB88-vdW": -1.49, "RPBE": -0.12}, {"member": "NiAl(100)", "rev-vdW-DF2": -2.76, "r²SCAN+rVV10": -2.96, "optB88-vdW": -2.85, "RPBE": -1.66}, {"member": "NiAl(110)", "rev-vdW-DF2": -1.23, "r²SCAN+rVV10": -1.4, "optB88-vdW": -1.29, "RPBE": 0.0}, {"member": "NiSi(010)", "rev-vdW-DF2": -2.52, "r²SCAN+rVV10": -2.91, "optB88-vdW": -2.53, "RPBE": -1.35}, {"member": "NiSi(111)", "rev-vdW-DF2": -2.5, "r²SCAN+rVV10": -2.82, "optB88-vdW": -2.51, "RPBE": -1.28}], "agreement": {"margin": 0.05, "all methods but RPBE": {"on_each_member's_sign": {"agree": 7, "disagree": 0}, "on_each_pair's_order": {"agree": 18, "disagree": 0, "too_close_to_tell": 3}}, "all methods": {"on_each_member's_sign": {"agree": 6, "disagree": 0, "too_close_to_tell": 1}, "on_each_pair's_order": {"agree": 18, "disagree": 0, "too_close_to_tell": 3}}, "r²SCAN+rVV10 against rev-vdW-DF2": {"on_each_member's_sign": {"agree": 7, "disagree": 0}, "on_each_pair's_order": {"agree": 18, "disagree": 0, "too_close_to_tell": 3}, "mean_difference": -0.273, "mean_absolute_difference_as_percent_of_the_mean_size": 13.5, "mean_absolute_difference_in_changes_between_members_as_percent_of_their_mean_size": 14.1}, "optB88-vdW against rev-vdW-DF2": {"on_each_member's_sign": {"agree": 7, "disagree": 0}, "on_each_pair's_order": {"agree": 19, "disagree": 0, "too_close_to_tell": 2}, "mean_difference": -0.0129, "mean_absolute_difference_as_percent_of_the_mean_size": 1.9, "mean_absolute_difference_in_changes_between_members_as_percent_of_their_mean_size": 8.6}, "RPBE against rev-vdW-DF2": {"on_each_member's_sign": {"agree": 6, "disagree": 0, "too_close_to_tell": 1}, "on_each_pair's_order": {"agree": 19, "disagree": 0, "too_close_to_tell": 2}, "mean_difference": 1.23, "mean_absolute_difference_as_percent_of_the_mean_size": 61.0, "mean_absolute_difference_in_changes_between_members_as_percent_of_their_mean_size": 13.7}}}]}